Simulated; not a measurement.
{"formula": "ZnSiAsP", "space_group": "Cc", "property": "quasiparticle band gap", "method": {"name": "G₀W₀ from r²SCAN, without phonons or spin–orbit coupling, but for the values that name the coupling", "program": "dft", "known_error": "In our tests on 44 semiconductors without heavy atoms, none an oxide, G₀W₀ from r²SCAN missed the measured band gap by 0.15 eV on average, and was more often too wide."}, "notes": ["For the gap with spin–orbit coupling, each band edge is moved as the coupling moves it in r²SCAN.", "The DFT code gives the quasiparticle levels, and our own scripts extrapolate them in plane waves and k-points and interpolate them onto a denser mesh of k-points."], "caution": "Some of these results are doubtful; see the notes after them.", "structure": {"cell": {"a": 7.771, "b": 7.766, "c": 6.576, "beta": 125.75}, "sites": [["Zn", "4a", 0, 0.1338, 0], ["Si", "4a", 0.0137, 0.3803, 0.4998], ["As", "4a", 0.1403, 0.1307, 0.7499], ["P", "4a", 0.1256, 0.3842, 0.2502]], "relaxed_in": "r²SCAN", "starting_structure": "a calculated one from the Open Quantum Materials Database"}, "values": {"band_gap_eV": 1.97, "gap_type": "direct", "valence_top_at": "Γ", "conduction_bottom_at": "Γ", "least_direct_gap_eV": 1.97, "numerical_error_eV": 0.06, "quasiparticle_weight_at_valence_top": 0.78, "quasiparticle_weight_at_conduction_bottom": 0.8, "gap_between_the_same_states_in_r²SCAN_eV": 1.42, "gap_between_the_same_states_with_bare_exchange_eV": 6.7, "band_gap_with_spin_orbit_eV": 1.95, "least_direct_gap_with_spin_orbit_eV": 1.95}, "ground_state": {"method": "r²SCAN", "program": "dft", "energy_above_hull_meV_per_atom": 4, "band_gap_eV": 1.42, "magnetic_order": "none"}, "notes_on_the_results": {"notes": ["Those differ slightly, which adds to the error of any difference between the runs, and can by itself fail a check.", "On 75 k-points, with the screening and the empty bands cut off at 100 eV, G₀W₀'s gap is an unconverged 1.78 eV. Extrapolating the mesh, from 32 and 75 points, changes that by +0.02 eV. Extrapolating the basis, by runs with harder PAW files and cutoffs of up to 260 eV on a coarser mesh, and by a remainder that is fitted to higher cutoffs in small cells, changes it by +0.18 eV. The numerical error is about ±0.06 eV, mostly from the basis."]}, "run_times": {"this_property": ["G₀W₀@r²SCAN quasiparticle energies with their ground state, 2 runs (8 atoms, 402 bands, 100 eV screening cutoff): 8 s (4 k-points) and 42 s (32 k-points) on 4 vCPUs (AMD EPYC).", "G₀W₀@r²SCAN quasiparticle energies with their ground state (8 atoms, 75 k-points, 402 bands, 100 eV screening cutoff): 38 s on 16 vCPUs (AMD EPYC).", "G₀W₀@r²SCAN quasiparticle energies with their ground state, 3 runs (8 atoms, 4 k-points): from 53 s (437 bands, 105 eV screening cutoff) to 8.9 min (1,577 bands, 260 eV screening cutoff) on 4 vCPUs (AMD EPYC), summing to 12 min.", "r²SCAN single point with band energies (8 atoms, 60 k-points, bands at 29 k-points): 10 s on 4 vCPUs (AMD EPYC).", "r²SCAN+SOC single point with band energies (8 atoms, 60 k-points, with a search for the band edges over many further k-points): 13 s on 16 vCPUs (AMD EPYC).", "Together these used 65 vCPU-minutes."]}}